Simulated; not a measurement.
{"defect": "B in place of Si", "passivant": "H", "place": "3.5 Å into the Si₀.₇₅Ge₀.₂₅ from interface 1, strained Si₀.₇₅Ge₀.₂₅(001) under SiO₂", "stack": "SiO₂ on strained Si₀.₇₅Ge₀.₂₅(001)", "series": ["H beside an impurity on one Si site of Si₀.₇₅Ge₀.₂₅ (at Si88) in a stack of SiO₂ on strained Si₀.₇₅Ge₀.₂₅(001), by the impurity", "H beside B on the Si site of Si₀.₇₅Ge₀.₂₅ in a stack of SiO₂ on strained Si₀.₇₅Ge₀.₂₅(001), by its depth at interface 1, strained Si₀.₇₅Ge₀.₂₅(001) under SiO₂"], "model": "The clean cell has 208 atoms and is 10.9 × 10.9 Å in the plane. It repeats 18 Å of Si₀.₇₅Ge₀.₂₅ and 12 Å of amorphous SiO₂, with no vacuum. In the plane the Si₀.₇₅Ge₀.₂₅ has r²SCAN's lattice constant of Si (a = 5.444 Å). The alloy is ordered, but its atoms that bond to the film's anions are all Si, and so are those that bear H. Its band edges are those of a 16-atom cell of another order, which in r²SCAN lay within 0.06 eV (about 10% of the gap) of the mean of six random 64-atom ones. The film is one small, fully bonded network of about 2.2 g/cm³, which stands in for the glass. The channel's atoms with one, two and three bonds to O number 2, 5 and 2 at interface 1, and 2, 5 and 0 at interface 2. The cell has the bonds of a model of SiO₂ on Si(001). That is one of 48 networks that were annealed by switching bonds under a model of springs, with six H atoms on chosen sorts of site. The learned potential PET-MAD relaxed the lowest, and r²SCAN chose among eight for a low energy, a clean gap, a small field in the channel and a usual density. The cell was aged until 47 anneals and pushes with PET-MAD proposed nothing that r²SCAN put 0.01 eV lower. r²SCAN then relaxed its atoms and its period. A real interface has many local structures, and this is only one. The disorder of so small a cell leaves a built-in field of about 0.5 V/nm in the film, in HSE06, which shifts its levels with depth. The alloy's order has two planes of pure Si and two of half Ge in turn, which a trend with depth will follow. The three planes beside interface 2 have no Ge.", "method": "Plane-wave PAW DFT in our DFT code, with waves that fade out about a cutoff of 510 eV and end at 561, the one k-point (¼, ¼, ¼) and 0.01 eV of Gaussian smearing. The meta-GGA r²SCAN and the screened hybrid HSE06 each relaxed all the atoms, at a fixed lattice. The learned potential PET-MAD, which knows no charge, relaxed 46 starts of the bare defect and 74 with the passivant, and proposed their forms. Rough neutral single points, and then the relaxed states' orbitals, suggested which charges could be stable with the Fermi level between about -0.2 and 1.2 eV on HSE06's scale below. No charge past ±4 was tried, nor past ±2 in a cell that differs from the clean one only by an O atom or an added H. r²SCAN relaxed the likeliest forms, and any that were built by rule, with the charge +1, 0 or −1 when bare and 0, −1 or −2 with the passivant. In each charge that the bare defect or the passivated one held, it also relaxed any new form among the lowest two that another learned potential found from those forms and 32 or more distortions. For the bare and the passivated defect that search had two rounds, whose starts and forms are counted together, repeats included. The second had more and other distortions, and handed up to twice as many forms to r²SCAN. HSE06 relaxed the lowest of them, and further starts. Each charge's lowest state was then solved again with a free spin and a search for lower electronic states. A charge counts only if it stays at the defect, and its periodic images are removed by this study's own solution of Komsa and Pasquarello's model for layered dielectrics. The single points are only of the charges that HSE06 holds. So small a cell can't show a shallow level. A layer's band edges are calculated apart, in the same functional on a k-mesh, and lined up by the potential at its inner atoms. They are the bulk material's, and lack a thin layer's confinement, though a monolayer's are those of the lone sheet. A crystal's have r²SCAN's shift from spin–orbit coupling, which nothing else has, and a glass's lie in the tails of its bands. No energy has vibrations or temperature.", "known_errors": "Against 10 measured activation energies of H₂'s reaction with dangling bonds and of the H's loss, with zero-point terms, HSE06 was 0.35 eV off on average (16% of their size). That missed our marks, but beat predicting no change between like cases. The others' mean misses were: HISS 0.36 eV (17%), r²SCAN 0.39 eV (18%). At the Si and Ge of a channel, its barriers counted from H₂ in the gas were on average 0.33 eV too low (21%), and its energies to free an H atom 0.48 eV too high (18%). Some of the measured barriers count from H₂ dissolved in the oxide, which could move that first error by 0.1 eV (6%) either way. Those are all in Si, SiGe, SiC or SiO₂, and no other material's, passivant's or step's energy was checked. r²SCAN's anharmonic X–H stretches were on average 2.6% from 12 measured ones, some of them on free surfaces. That failed our check, as it did no better between like cases than predicting no change. Against 10 measured levels of dangling bonds at Si and SiC under SiO₂, HSE06 was 0.58 eV off on average (28% of the gap). That failed our check, as it did no better between like cases than predicting no change. On Si its +1/0 levels were on average 0.31 eV too low (28%), and its 0/−1 levels 0.13 eV too high (12%). On SiC those of a C adatom over a second-layer C, which may not be the measured centre, were 2.01 eV too high (62%). Against 46 measured levels of main-group defects in bulk crystals, placed in the middle of such stacks' channels, HSE06 gave a value for 43, and was 0.13 eV off on average (7% of the gap). That missed our marks, but beat predicting no change between like cases. Against 24 measured levels of transition metals placed likewise, HSE06 was 0.18 eV off on average (13% of the gap). That passed our check. Against 9 measured levels in insulators, which are less surely assigned, HSE06 gave a value for 7, and was 0.54 eV off on average (8% of the insulator's calculated gap), mostly too low. That missed our marks, but beat predicting no change between like cases. Against 36 measured valence offsets at insulators, HSE06 was 0.73 eV off on average (36% of their size), mostly too low. That missed our marks, but beat predicting no change between like cases. HSE06's isotropic hyperfine couplings were a median of 22% from 9 measured ones. That missed our marks, but beat predicting no change between like cases. A 4×4 k-mesh moved r²SCAN's formation energies of seven defects by up to 0.03 eV (about 1%) in a stack on Si that is 12 Å wide, and a Si vacancy's by 0.18 eV (about 5%) in one of 11 Å. The search for forms had one round unless the method says two, and it can miss a lower one, above all in a glass. After one round, a harder search put some charge over 0.1 eV lower in r²SCAN in 18 of 70 random defects, by 0.55 eV on average (19% of those formation energies) and up to 1.3. After two, a third round did so in 8 of 50 others, by 0.47 eV on average (23% of those formation energies) and up to 1.0. A state with fewer than two unpaired electrons had our DFT code's light search for lower electronic states, and its standard one lowered none of 180 such states. In 139 defects, VASP's r²SCAN levels on the same structures differed by 0.02 eV on average (0.8% of the first layer's HSE06 gap). In 73 cases drawn at random, a wider search from another seed found a passivated form over 0.1 eV lower in r²SCAN for 21, by up to 3.44 eV (74% of its binding energy). In 69 cases, VASP's r²SCAN binding energy on the same structures differed by 0.03 eV on average (0.5%).", "notes": ["The lone interstitial: In HSE06's charge +1 it brings the new bonds Si55–H209 and Ge61–H209. In HSE06's charge −1 it brings the new bond Si64–H209.", "Bare: None of the other charges that were tried gave HSE06 a deep level in that range. This cell can't show a shallow level.", "With the passivant: In charge −2 the atoms ended in different forms in HSE06 and r²SCAN, so part of their difference is one of structure.", "With the passivant: In charge −2 it lies 2.5 Å into the Si₀.₇₅Ge₀.₂₅ from interface 1, strained Si₀.₇₅Ge₀.₂₅(001) under SiO₂.", "With the passivant: At a level outside the gap of Si₀.₇₅Ge₀.₂₅, one of the two charges would in time give its carrier to those bands. It stays at the defect here, since this thin cell's gap is wider or its own atoms hold it."], "conventions": "Edges, levels and orbitals count from each functional's own valence edge of Si₀.₇₅Ge₀.₂₅, where that layer comes nearest to the bare defect, though a lone interstitial inside that layer counts from the edge at its own place. A built-in field makes that edge vary with depth, which moves any energy that changes the charge. A binding energy is what it takes to remove the passivant, and a reaction energy is negative where passivation gives energy off. An energy at an edge or at mid-gap has the Fermi level there in Si₀.₇₅Ge₀.₂₅, and each defect in its lowest held charge. Atoms keep their numbers in the clean stack, added ones follow those, and z runs across the layers. Each near atom is at its periodic image nearest the defect, so a bond may cross the cell's edge. An IAO charge is an atom's charge in our DFT code's intrinsic atomic orbitals.", "band_edges_eV": {"HSE06": {"Si₀.₇₅Ge₀.₂₅": {"valence": 0.0, "conduction": 0.91}, "amorphous SiO₂": {"valence": -3.73, "conduction": 3.74}}, "HISS": {"Si₀.₇₅Ge₀.₂₅": {"valence": 0.0, "conduction": 1.17}, "amorphous SiO₂": {"valence": -4.26, "conduction": 4.29}}, "TASK": {"Si₀.₇₅Ge₀.₂₅": {"valence": 0.0, "conduction": 0.84}, "amorphous SiO₂": {"valence": -3.55, "conduction": 4.94}}, "r²SCAN": {"Si₀.₇₅Ge₀.₂₅": {"valence": 0.0, "conduction": 0.57}, "amorphous SiO₂": {"valence": -3.13, "conduction": 3.23}}, "G₀W₀ from HSE06, in the bulk crystal, on HSE06's scale, with no like correction to the defect's levels": {"known_error": "G₀W₀'s edges aren't shown to be better than the hybrids'. It has no vertex terms or vibrations, its gap of Si is 1.41 eV, or 26% over the 1.12 measured at room temperature, and a start from r²SCAN made seven crystals' gaps 6 to 15% narrower.", "Si₀.₇₅Ge₀.₂₅": {"valence": -0.55, "conduction": 0.63}}}, "binding_energy_eV": {"against a free H atom": {"with both in charge −1": {"HSE06": 0.99, "HISS": 0.98, "r²SCAN": 1.22}, "at the valence edge": {"HSE06": 2.1, "HISS": 2.41, "r²SCAN": 1.99}, "at mid-gap": {"HSE06": 1.64, "HISS": 1.82, "r²SCAN": 1.7}, "at the conduction edge": {"HSE06": 1.18, "HISS": 1.23, "r²SCAN": 1.42}}, "against interstitial H, as found at one place 8.3 Å into the Si₀.₇₅Ge₀.₂₅": {"at the valence edge, where HSE06 gives that the charge +1": {"HSE06": 0.94, "r²SCAN": 0.94}, "at mid-gap, where HSE06 gives that the charge −1": {"HSE06": 0.94, "r²SCAN": 0.86}, "at the conduction edge, where HSE06 gives that the charge −1": {"HSE06": 0.02, "r²SCAN": 0.3}}}, "reaction_energy_at_mid-gap_eV": {"exchanging atoms with H₂ molecules": {"HSE06": 0.62, "HISS": 0.44, "r²SCAN": 0.63}}, "effect on the gap of Si₀.₇₅Ge₀.₂₅": {"bare, it has the charge −1 across the gap, as a fixed charge or an ionised acceptor; with the passivant, it is neutral across the gap": ["HSE06", "HISS", "TASK", "r²SCAN"]}, "lowest_held_charges_as_the_Fermi_level_rises_through_that_gap": {"bare": {"HSE06": ["−1"], "HISS": ["−1"], "TASK": ["−1"], "r²SCAN": ["−1"]}, "passivated": {"HSE06": ["0"], "HISS": ["0"], "TASK": ["0"], "r²SCAN": ["0"]}}, "charge_transition_levels_eV": {"bare": "No deep level was found.", "passivated": {"0/−1": {"HSE06": 1.1, "HISS": 1.42, "TASK": 0.88, "r²SCAN": 0.76}, "−1/−2": {"HSE06": 1.21, "HISS": 1.57, "TASK": 1.36, "r²SCAN": 1.09}}}, "agreement_of_the_functionals": {"spread_of_the_binding_energy_at_mid-gap": "0.18 eV, or 11% of HSE06's binding energy", "all_give_the_reaction_with_the_elements_one_sign": true}, "bare_at_mid-gap_in_HSE06": [{"charge": "−1", "net_spin_moment_mu_B": 0, "atoms": [{"atom": "B209", "bonds_angstrom": {"Si80": 2.075, "Si75": 2.08, "Si96": 2.095, "Ge91": 2.151}, "bond_angles_degrees": [105.8, 108.1, 108.4, 109.2, 111.2, 113.8], "iao_charge": -0.74}], "new_bonds_angstrom": {"Si75–B209": 2.08, "Si80–B209": 2.08, "Ge91–B209": 2.15, "Si96–B209": 2.1}, "largest_move_of_a_host_atom_angstrom": {"within 5 Å": 0.27, "beyond": 0.12}, "included_correction_for_periodic_images_eV": 0.04}], "passivated_in_HSE06": [{"charge": "0", "net_spin_moment_mu_B": 0, "atoms": [{"atom": "B209", "bonds_angstrom": {"H210": 1.379, "Si80": 2.057, "Si75": 2.058, "Ge91": 2.113}, "bond_angles_degrees": [101.2, 104.0, 107.7, 112.2, 115.0, 115.2], "iao_charge": -0.55}, {"atom": "H210", "bonds_angstrom": {"B209": 1.379, "Si96": 1.614}, "bond_angles_degrees": [168.6], "iao_charge": -0.04}], "new_bonds_angstrom": {"Si75–B209": 2.06, "Si80–B209": 2.06, "Ge91–B209": 2.11, "Si96–H210": 1.61, "B209–H210": 1.38}, "largest_move_of_a_host_atom_angstrom": {"within 5 Å": 0.26, "beyond": 0.11}, "included_correction_for_periodic_images_eV": 0.0, "near_atoms_angstrom": {"B209": [0.39, -0.36, -0.44], "H210": [-0.39, 0.36, 0.44], "Si96": [-1.37, 1.39, 1.21], "Si80": [-0.95, -1.46, -1.54], "Ge91": [1.59, -1.48, 0.9], "Si75": [1.42, 1.0, -1.6], "Si87": [-2.61, 2.59, -0.34], "Si85": [-2.41, -2.8, -0.24], "Si104": [-0.02, 2.84, 2.4], "Si83": [2.83, 2.43, -0.41], "Ge71": [-2.4, -0.16, -2.97], "Ge103": [-2.59, 0.18, 2.84], "Si72": [0.18, 2.43, -3.02], "Si102": [0.65, -3.27, 2.17], "Ge95": [-3.68, -1.24, 1.11], "Si70": [0.23, -2.9, -2.99], "Si81": [3.01, -2.93, -0.32], "Ge67": [2.96, -0.19, -3.0], "O196": [0.54, 2.01, 3.69]}}, {"charge": "−1", "net_spin_moment_mu_B": 1, "atoms": [{"atom": "B209", "bonds_angstrom": {"H210": 1.269, "Si96": 2.04, "Si80": 2.04, "Si75": 2.045}, "bond_angles_degrees": [101.6, 103.2, 105.3, 110.6, 115.7, 118.2], "iao_charge": -0.76}, {"atom": "H210", "bonds_angstrom": {"B209": 1.269, "Ge91": 1.857}, "bond_angles_degrees": [171.2], "iao_charge": 0.03}, {"atom": "Ge91", "bonds_angstrom": {"H210": 1.857, "Si81": 2.332, "Si102": 2.336, "Si99": 2.347}, "bond_angles_degrees": [101.0, 106.4, 106.7, 107.4, 113.7, 120.4], "iao_charge": -0.16, "iao_charge_in_the_clean_stack": -0.21}], "new_bonds_angstrom": {"Si75–B209": 2.05, "Si80–B209": 2.04, "Ge91–H210": 1.86, "Si96–B209": 2.04, "B209–H210": 1.27}, "largest_move_of_a_host_atom_angstrom": {"within 5 Å": 0.32, "beyond": 0.18}, "hirshfeld_spins": {"Ge91": 0.33, "B209": 0.13, "Si99": 0.05, "Si102": 0.05}, "hyperfine_couplings_MHz": [{"atom": "Ge91", "isotope": "Ge-73", "isotropic": -175.8, "principal_values": [-214.1, -157.3, -156.1]}, {"atom": "B209", "isotope": "B-11", "isotropic": 101.8, "principal_values": [90.2, 90.2, 125.0]}, {"atom": "Si99", "isotope": "Si-29", "isotropic": -34.4, "principal_values": [-40.8, -32.3, -30.1]}, {"atom": "H210", "isotope": "H-1", "isotropic": -11.1, "principal_values": [-32.6, -32.4, 31.8]}], "localised_orbitals": [{"eV": 0.83, "spin": "up", "filling": 1.0, "share_on_the_near_atoms": 0.72, "largest_shares": {"Ge91": 0.25, "H210": 0.12, "B209": 0.11, "Si102": 0.04}}], "included_correction_for_periodic_images_eV": 0.03}, {"charge": "−2", "net_spin_moment_mu_B": 0, "atoms": [{"atom": "B209", "bonds_angstrom": {"H210": 1.227, "Si96": 2.044, "Si80": 2.054, "Ge91": 2.101}, "bond_angles_degrees": [93.7, 96.0, 101.5, 113.5, 115.6, 126.6], "iao_charge": -0.71}, {"atom": "H210", "bonds_angstrom": {"B209": 1.227}, "iao_charge": 0.01}], "new_bonds_angstrom": {"Si80–B209": 2.05, "Ge91–B209": 2.1, "Si96–B209": 2.04, "B209–H210": 1.23}, "largest_move_of_a_host_atom_angstrom": {"within 5 Å": 0.29, "beyond": 0.14}, "localised_orbitals": [{"eV": 0.5, "spin": "both", "filling": 1.0, "share_on_the_near_atoms": 0.52, "largest_shares": {"Si75": 0.33, "Si72": 0.06}}], "included_correction_for_periodic_images_eV": 0.09}], "hydrogen's_vibrations_in_r²SCAN": {"charge": "0", "harmonic_modes_of_its_H_with_all_other_atoms_held_per_cm": [456, 541, 1779], "their_zero_point_energy_eV": {"H": 0.172, "D": 0.122}}, "higher_forms_with_the_passivant": {"charge 0": {"HSE06": [{"eV_higher": 0.06, "net_spin_moment_mu_B": 0, "new_bonds_angstrom": {"Si75–B209": 2.07, "Si80–B209": 2.07, "Ge91–H210": 1.69, "Si96–B209": 2.08, "B209–H210": 1.33}}], "r²SCAN": [{"eV_higher": 0.05, "net_spin_moment_mu_B": 0, "new_bonds_angstrom": {"Si75–B209": 2.07, "Si80–B209": 2.07, "Ge91–H210": 1.68, "Si96–B209": 2.08, "B209–H210": 1.34}}, {"eV_higher": 0.1, "net_spin_moment_mu_B": 0, "new_bonds_angstrom": {"Si75–B209": 2.07, "Si80–H210": 1.62, "Ge91–B209": 2.14, "Si96–B209": 2.08, "B209–H210": 1.34}}, {"eV_higher": 0.34, "net_spin_moment_mu_B": 0, "new_bonds_angstrom": {"Si75–B209": 2.1, "Si80–B209": 2.08, "Ge91–B209": 2.16, "Si96–B209": 2.03, "Si96–H210": 1.7, "Ge103–H210": 1.63}, "broken_bonds_angstrom": {"Si96–Ge103": 3.15}}, {"eV_higher": 0.37, "net_spin_moment_mu_B": 0, "new_bonds_angstrom": {"Si75–B209": 2.1, "Si80–B209": 2.08, "Ge91–B209": 2.11, "Ge91–H210": 1.77, "Si96–B209": 2.1, "Si102–H210": 1.57}, "broken_bonds_angstrom": {"Ge91–Si102": 3.09}}]}, "charge −1": {"HSE06": [{"eV_higher": 0.07, "net_spin_moment_mu_B": 1, "new_bonds_angstrom": {"Si73–Ge91": 2.41, "Si75–B209": 2.05, "Si76–Ge91": 2.39, "Si80–B209": 2.04, "Si81–Si99": 2.31, "Si81–Si102": 2.29, "Si81–H210": 1.78, "Si90–Ge91": 2.41, "Si96–B209": 2.04, "B209–H210": 1.3}, "broken_bonds_angstrom": {"Si73–Si81": 3.9, "Si76–Si81": 3.91, "Si81–Si90": 3.56, "Ge91–Si99": 3.71, "Ge91–Si102": 3.55}}], "r²SCAN": [{"eV_higher": 0.05, "net_spin_moment_mu_B": 1, "new_bonds_angstrom": {"Si73–Ge91": 2.41, "Si75–B209": 2.05, "Si76–Ge91": 2.39, "Si80–B209": 2.05, "Si81–Si99": 2.32, "Si81–Si102": 2.3, "Si81–H210": 1.74, "Si90–Ge91": 2.42, "Si96–B209": 2.05, "B209–H210": 1.33}, "broken_bonds_angstrom": {"Si73–Si81": 3.9, "Si76–Si81": 3.91, "Si81–Si90": 3.57, "Ge91–Si99": 3.72, "Ge91–Si102": 3.57}}, {"eV_higher": 0.23, "net_spin_moment_mu_B": 1, "new_bonds_angstrom": {"Si75–B209": 2.07, "Si80–B209": 2.06, "Ge91–B209": 2.16, "Si96–B209": 2.03, "Ge103–H210": 1.58}, "broken_bonds_angstrom": {"Si96–Ge103": 3.38}}, {"eV_higher": 0.48, "net_spin_moment_mu_B": 1, "new_bonds_angstrom": {"Si75–B209": 2.08, "Si80–B209": 2.05, "Ge91–B209": 2.16, "Si96–B209": 2.1, "Si96–H210": 1.62}}, {"eV_higher": 0.56, "net_spin_moment_mu_B": 1, "new_bonds_angstrom": {"Si75–B209": 2.08, "Si80–B209": 2.08, "Ge91–B209": 2.16, "Si96–B209": 2.1, "Si102–H210": 1.52}, "broken_bonds_angstrom": {"Si97–Si102": 2.76}}, {"eV_higher": 0.68, "net_spin_moment_mu_B": 1, "new_bonds_angstrom": {"Si75–B209": 2.05, "Si80–B209": 2.06, "Ge91–B209": 2.16, "Si96–B209": 2.12, "Si96–H210": 1.57}}]}, "charge −2": {"HSE06": [{"eV_higher": 0.05, "net_spin_moment_mu_B": 0, "new_bonds_angstrom": {"Si75–B209": 2.06, "Si80–B209": 2.05, "Ge91–B209": 2.14, "Si96–B209": 2.08, "Si96–H210": 1.57}, "broken_bonds_angstrom": {"Si87–Si96": 2.74}}], "r²SCAN": [{"eV_higher": 0.05, "net_spin_moment_mu_B": 0, "new_bonds_angstrom": {"Si75–B209": 2.07, "Si80–B209": 2.08, "Ge91–B209": 2.16, "Si96–B209": 2.1, "Si102–H210": 1.6}}]}}, "run_times": ["r²SCAN relaxation in our DFT code, 25 runs (208 to 209 atoms): 37 to 507 s each on 16 vCPUs (AMD EPYC, AMD EPYC 9755, AMD EPYC 9R45, Intel Xeon, Intel Xeon 6975P-C, Intel Xeon Platinum 8488C).", "search of the defect's forms with the learned potential PET-MAD, 6 runs (208 to 209 atoms): 164 to 380 s each on 16 vCPUs (AMD EPYC, Intel Xeon).", "r²SCAN single point with a search for lower states in our DFT code, 4 runs (208 to 209 atoms): 89 to 239 s each on 16 vCPUs (AMD EPYC, AMD EPYC 9R45, Intel Xeon 6975P-C).", "r²SCAN rough single points on the proposed forms in our DFT code, 14 runs (208 to 209 atoms): 25 to 177 s each on 16 vCPUs (AMD EPYC, AMD EPYC 9755, Intel Xeon, Intel Xeon 6975P-C).", "r²SCAN relaxation in our DFT code, 35 runs (208 to 209 atoms): 11 to 30 s each on one H100.", "relaxations with a learned potential, and not DFT, 14 runs (208 to 209 atoms): 5 to 8 s each on one shared H100.", "r²SCAN single point with a search for lower states in our DFT code, 4 runs (208 to 209 atoms): 11 to 16 s each on one H100.", "HSE06 relaxation in our DFT code, 8 runs (208 to 209 atoms): 219 to 1,357 s each on 16 vCPUs (AMD EPYC, AMD EPYC 9755, AMD EPYC 9R45, Intel Xeon, Intel Xeon 6975P-C).", "HSE06 single point with a search for lower states in our DFT code, 5 runs (208 to 209 atoms): 31 to 34 s each on one H100.", "HSE06 relaxation in our DFT code, 9 runs (208 to 209 atoms): 14 to 48 s each on one H100.", "HISS single point with a search for lower states in our DFT code, 4 runs (208 to 209 atoms): 44 to 59 s each on one H100.", "HISS single point with a search for lower states in our DFT code (208 atoms): 58 s on one H200.", "TASK single point with a search for lower states in our DFT code, 4 runs (208 to 209 atoms): 12 to 14 s each on one H100.", "TASK single point with a search for lower states in our DFT code (208 atoms): 91 s on 16 vCPUs (AMD EPYC).", "r²SCAN displacements of hydrogen in our DFT code (209 atoms): 233 s on 16 vCPUs (Intel Xeon 6975P-C).", "HSE06 single point with a search for lower states in our DFT code, 3 runs (209 atoms): 539 to 1,024 s each on 32 vCPUs (AMD EPYC 9755, Intel Xeon)."]}